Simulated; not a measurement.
{"material": "amorphous Ti₀.₆Al₀.₄O₁.₈ on Ge", "family": "amorphous insulators on silicon, germanium and other cubic channels", "design": {"channel": "Ge", "host": "Ti", "guest": "Al", "share": 0.4, "nitrogen": 0}, "what": "one cell of amorphous Ti₀.₆Al₀.₄O₁.₈", "formula": "Al16Ti24O72", "method": "Quenched from the melt with the learned potential PET-MAD, which also gave the vibrations, and relaxed with its cell in r²SCAN (our DFT code). The gap with vibrations is from one snapshot, so its difference from the gap at rest is noisy. A gap is at Γ. It passes over one filled level for every 20 anions, and up to as many empty ones that are spread over fewer than ten atoms. The optical permittivity is from r²SCAN in VASP.", "check_against_measurements": {"summary": "This method failed its check, against internal photoemission from one group on 12 channels and photoemission from seven groups on silicon. Between channels, a change in the insulator's conduction edge over the channel's valence edge was 0.68 eV off (root mean square), where 0.5 was allowed and predicting no change gives 0.70. A change of insulator was 0.69 eV off for electrons, against 0.64, and 0.87 for holes, against 0.92. Without silica, both were about twice as far off as predicting no change. Against internal photoemission, the conduction edges of insulators other than silica lay 0.5 eV too low on silicon, on average, and 0.5 eV too high on germanium. Barriers for holes were 0.7 eV too high on average, and Al₂O₃'s and HfO₂'s on silicon 0.9 to 2.3 eV too high. Nine of the alloy channels weren't compared, SiGe among them. The channel's gap, which the barrier for electrons subtracts, is unchecked, as are the density, the permittivity and the bonds.", "properties": {}}, "caveats": ["By our own rule, a cell is partly crystallised if its cations' strongest Bragg peak is over half a perfect crystal's. Glassy ones have 0.15 to 0.4 of it, and some lie between.", "The hybrid's gaps of these glasses can miss those of real films by about 2 eV either way. Silica's is 9.9 eV against a measured 8.9 (Afanas'ev and Stesmans, 2000)."], "quench_ps": 13.8, "partly_crystallised": false, "density_g_cm3": 3.011, "optical_permittivity_zz": 3.626, "gap_ev": {"r2scan": 3.417, "hse06": 4.922, "dielectric_dependent_pbe0": 5.929, "dielectric_dependent_pbe0_with_vibrations": 5.394}, "cations": {"Al": {"anions_around": 4.438, "median_bond_angstrom": 1.786}, "Ti": {"anions_around": 4.917, "median_bond_angstrom": 1.878}}, "largest_force_left_ev_angstrom": 0.048, "structure_from_learned_potential": {"lattice_angstrom": [[11.49, 0.0, 0.0], [0.0, 11.49, 0.0], [0.0, 0.0, 11.49]], "sites_fractional": [["O", 0.0453, 0.4853, 0.6064], ["Al", 0.2476, 0.6823, 0.7851], ["Al", 0.4991, 0.6047, 0.8887], ["Al", 0.5178, 0.411, 0.2736], ["Ti", 0.0446, 0.1958, 0.9056], ["O", 0.9364, 0.528, 0.8502], ["O", 0.9464, 0.8722, 0.6001], ["O", 0.2828, 0.0924, 0.7506], ["Ti", 0.5834, 0.6974, 0.1789], ["O", 0.0547, 0.6804, 0.7456], ["O", 0.24, 0.6827, 0.3949], ["Ti", 0.3212, 0.7702, 0.509], ["Al", 0.6952, 0.4686, 0.4738], ["O", 0.3454, 0.3338, 0.7992], ["O", 0.8612, 0.6853, 0.9976], ["O", 0.4564, 0.3336, 0.3996], ["O", 0.601, 0.6832, 0.336], ["O", 0.2437, 0.2716, 0.2692], ["O", 0.1822, 0.8853, 0.269], ["Al", 0.3945, 0.1972, 0.7506], ["Ti", 0.285, 0.3882, 0.363], ["Ti", 0.9058, 0.6899, 0.8301], ["Al", 0.326, 0.53, 0.1166], ["Al", 0.4541, 0.9555, 0.1663], ["O", 0.1461, 0.4798, 0.3579], ["O", 0.1049, 0.0705, 0.5449], ["Ti", 0.875, 0.6806, 0.157], ["O", 0.5576, 0.5302, 0.1625], ["O", 0.7208, 0.9129, 0.4916], ["Al", 0.8178, 0.4216, 0.29], ["O", 0.7533, 0.3337, 0.7718], ["Ti", 0.0588, 0.5027, 0.7627], ["O", 0.963, 0.9174, 0.3732], ["O", 0.3535, 0.8729, 0.6524], ["O", 0.9608, 0.8406, 0.8764], ["O", 0.8525, 0.0967, 0.5734], ["Ti", 0.7239, 0.0246, 0.0809], ["O", 0.1064, 0.3407, 0.8494], ["Ti", 0.7486, 0.2815, 0.9269], ["O", 0.2261, 0.4219, 0.0696], ["Ti", 0.6093, 0.376, 0.7392], ["O", 0.5843, 0.1245, 0.4766], ["Ti", 0.1739, 0.7293, 0.2498], ["Ti", 0.5662, 0.7242, 0.4845], ["O", 0.589, 0.6754, 0.9901], ["O", 0.6644, 0.4165, 0.3323], ["O", 0.3433, 0.0714, 0.5234], ["O", 0.4007, 0.0294, 0.2887], ["Ti", 0.3095, 0.0785, 0.9364], ["Ti", 0.901, 0.6067, 0.5188], ["O", 0.4336, 0.6537, 0.5164], ["O", 0.7251, 0.3823, 0.0436], ["O", 0.2782, 0.2242, 0.9934], ["O", 0.0699, 0.221, 0.0856], ["O", 0.8422, 0.54, 0.2009], ["Ti", 0.1662, 0.5474, 0.4974], ["O", 0.4993, 0.2551, 0.6612], ["O", 0.7291, 0.7687, 0.1456], ["O", 0.7439, 0.7269, 0.8226], ["O", 0.7065, 0.9163, 0.9627], ["O", 0.5981, 0.0122, 0.1635], ["O", 0.9001, 0.235, 0.9429], ["O", 0.262, 0.6641, 0.1393], ["O", 0.8418, 0.6344, 0.6654], ["O", 0.2128, 0.7926, 0.887], ["O", 0.1241, 0.9185, 0.7098], ["O", 0.0658, 0.1109, 0.3034], ["Al", 0.8631, 0.8554, 0.4683], ["Ti", 0.1039, 0.8985, 0.8702], ["Ti", 0.5656, 0.4099, 0.0456], ["O", 0.3715, 0.4777, 0.2568], ["O", 0.2284, 0.6879, 0.6272], ["O", 0.8465, 0.4717, 0.4395], ["O", 0.4041, 0.6846, 0.8004], ["O", 0.3658, 0.9946, 0.0478], ["O", 0.8864, 0.2929, 0.2583], ["Al", 0.2082, 0.2772, 0.1235], ["Ti", 0.706, 0.0483, 0.5655], ["Ti", 0.4521, 0.0207, 0.4303], ["Ti", 0.2547, 0.3945, 0.9016], ["O", 0.4745, 0.8039, 0.1722], ["O", 0.0011, 0.1151, 0.7765], ["O", 0.1418, 0.0426, 0.9395], ["O", 0.5097, 0.8949, 0.8505], ["O", 0.6547, 0.0374, 0.7155], ["O", 0.6454, 0.3625, 0.5658], ["O", 0.4165, 0.5056, 0.9809], ["O", 0.6844, 0.135, 0.9667], ["O", 0.021, 0.7112, 0.2053], ["O", 0.86, 0.0629, 0.1514], ["Al", 0.5344, 0.2693, 0.5129], ["Al", 0.0868, 0.7857, 0.613], ["Al", 0.7179, 0.7596, 0.9737], ["Ti", 0.1032, 0.9754, 0.3788], ["O", 0.1867, 0.8791, 0.507], ["O", 0.041, 0.6795, 0.5037], ["O", 0.5146, 0.3139, 0.1492], ["O", 0.4644, 0.1198, 0.8671], ["O", 0.6602, 0.5951, 0.547], ["O", 0.5725, 0.3359, 0.8911], ["Al", 0.247, 0.9946, 0.6256], ["Al", 0.4655, 0.8122, 0.7334], ["O", 0.2774, 0.4421, 0.5223], ["O", 0.8323, 0.713, 0.4284], ["Al", 0.6854, 0.6534, 0.6955], ["Ti", 0.5967, 0.0188, 0.8594], ["Ti", 0.965, 0.1722, 0.2022], ["Ti", 0.9893, 0.0342, 0.6389], ["O", 0.2112, 0.5372, 0.8306], ["O", 0.5887, 0.7694, 0.6529], ["O", 0.5948, 0.5401, 0.7743], ["O", 0.4612, 0.8595, 0.4515]]}, "structure_after_r2scan": {"lattice_angstrom": [[11.506, 0.066, -0.289], [0.066, 11.295, -0.32], [-0.289, -0.32, 11.611]], "sites_fractional": [["O", 0.0657, 0.4558, 0.6251], ["Al", 0.244, 0.6825, 0.7852], ["Al", 0.5063, 0.5998, 0.8678], ["Al", 0.5034, 0.3723, 0.2819], ["Ti", 0.0477, 0.2095, 0.9145], ["O", 0.936, 0.5336, 0.8467], ["O", 0.9413, 0.8656, 0.5953], ["O", 0.2885, 0.0871, 0.7467], ["Ti", 0.5786, 0.7052, 0.1666], ["O", 0.0611, 0.6831, 0.7486], ["O", 0.2233, 0.6744, 0.3955], ["Ti", 0.3118, 0.7576, 0.5088], ["Al", 0.6897, 0.4577, 0.4664], ["O", 0.3265, 0.3293, 0.7821], ["O", 0.8648, 0.6903, 0.9984], ["O", 0.4577, 0.2994, 0.4021], ["O", 0.5901, 0.6892, 0.3241], ["O", 0.2621, 0.2648, 0.26], ["O", 0.1769, 0.8991, 0.2881], ["Al", 0.3956, 0.197, 0.7446], ["Ti", 0.2846, 0.3758, 0.3758], ["Ti", 0.9095, 0.6953, 0.8276], ["Al", 0.3447, 0.5431, 0.162], ["Al", 0.4773, 0.9819, 0.1629], ["O", 0.1423, 0.4516, 0.3765], ["O", 0.0921, 0.0731, 0.5566], ["Ti", 0.872, 0.6805, 0.1566], ["O", 0.5, 0.5508, 0.1386], ["O", 0.7082, 0.8899, 0.4924], ["Al", 0.8028, 0.4195, 0.2748], ["O", 0.7627, 0.3261, 0.7783], ["Ti", 0.0646, 0.4909, 0.7778], ["O", 0.9483, 0.9348, 0.3766], ["O", 0.3494, 0.8699, 0.647], ["O", 0.964, 0.8473, 0.8825], ["O", 0.8379, 0.0821, 0.5801], ["Ti", 0.7393, 0.0352, 0.0813], ["O", 0.1065, 0.3485, 0.8637], ["Ti", 0.7509, 0.2923, 0.9363], ["O", 0.2605, 0.435, 0.0798], ["Ti", 0.6209, 0.3721, 0.7374], ["O", 0.5732, 0.1023, 0.4916], ["Ti", 0.1693, 0.7403, 0.2597], ["Ti", 0.5594, 0.7253, 0.4734], ["O", 0.5954, 0.6672, 0.9799], ["O", 0.6501, 0.4119, 0.3201], ["O", 0.3172, 0.0655, 0.5134], ["O", 0.4124, 0.0409, 0.285], ["Ti", 0.319, 0.0848, 0.9279], ["Ti", 0.8824, 0.6108, 0.5049], ["O", 0.4328, 0.647, 0.5048], ["O", 0.7096, 0.3946, 0.0583], ["O", 0.2885, 0.2375, 0.9831], ["O", 0.0864, 0.2312, 0.088], ["O", 0.8328, 0.5416, 0.1993], ["Ti", 0.162, 0.5236, 0.5216], ["O", 0.5043, 0.2529, 0.6649], ["O", 0.7278, 0.7685, 0.1441], ["O", 0.7455, 0.7304, 0.8206], ["O", 0.7028, 0.918, 0.9698], ["O", 0.6213, 0.038, 0.1713], ["O", 0.9045, 0.2551, 0.9574], ["O", 0.2712, 0.6764, 0.1631], ["O", 0.8432, 0.6438, 0.6584], ["O", 0.2244, 0.804, 0.8865], ["O", 0.1185, 0.9189, 0.7123], ["O", 0.0647, 0.1268, 0.3157], ["Al", 0.8569, 0.8595, 0.4612], ["Ti", 0.1074, 0.9043, 0.8709], ["Ti", 0.5509, 0.4152, 0.04], ["O", 0.3796, 0.4734, 0.2938], ["O", 0.2268, 0.6768, 0.6255], ["O", 0.8377, 0.464, 0.4287], ["O", 0.4037, 0.6824, 0.79], ["O", 0.3898, 0.0189, 0.0429], ["O", 0.8772, 0.2906, 0.2405], ["Al", 0.2287, 0.2882, 0.1175], ["Ti", 0.6952, 0.0263, 0.5771], ["Ti", 0.4332, 0.0147, 0.43], ["Ti", 0.2826, 0.4058, 0.9055], ["O", 0.4881, 0.8269, 0.1571], ["O", 0.9941, 0.1169, 0.7861], ["O", 0.1535, 0.0526, 0.9374], ["O", 0.503, 0.8972, 0.8504], ["O", 0.6545, 0.0243, 0.7262], ["O", 0.6493, 0.3557, 0.5612], ["O", 0.4282, 0.4898, 0.9341], ["O", 0.6953, 0.1428, 0.9691], ["O", 0.0187, 0.7125, 0.2101], ["O", 0.8891, 0.0581, 0.1346], ["Al", 0.5377, 0.2547, 0.5205], ["Al", 0.0798, 0.7777, 0.6132], ["Al", 0.7204, 0.7579, 0.9723], ["Ti", 0.091, 0.9896, 0.3925], ["O", 0.1712, 0.8704, 0.5134], ["O", 0.0326, 0.6537, 0.5134], ["O", 0.4984, 0.3162, 0.1368], ["O", 0.4713, 0.1308, 0.8635], ["O", 0.6683, 0.5981, 0.5308], ["O", 0.5824, 0.3402, 0.885], ["Al", 0.238, 0.9889, 0.6241], ["Al", 0.4618, 0.8095, 0.7296], ["O", 0.2906, 0.4325, 0.5346], ["O", 0.8368, 0.7152, 0.4038], ["Al", 0.6884, 0.6577, 0.6864], ["Ti", 0.5948, 0.0196, 0.8651], ["Ti", 0.9797, 0.1802, 0.1965], ["Ti", 0.9826, 0.0318, 0.6481], ["O", 0.2134, 0.5429, 0.8412], ["O", 0.5825, 0.7687, 0.6483], ["O", 0.6043, 0.5402, 0.7567], ["O", 0.443, 0.8531, 0.4448]]}, "run_times": ["r²SCAN and HSE06 on the channel's crystal in our DFT code (8 atoms): 44 s on 16 vCPUs (Intel Xeon).", "melt, quench and vibrations of the glass with PET-MAD, 6 runs (112 atoms): 2,667 to 2,996 s each on 4 vCPUs (AMD EPYC).", "r²SCAN relaxation of the glass in our DFT code, 6 runs (112 atoms): 187 to 575 s each on 16 vCPUs (AMD EPYC, Intel Xeon).", "levels of the glass in our DFT code, once with HSE06 and twice with dielectric-dependent PBE0, 6 runs (112 atoms): 313 to 1,207 s each on 16 vCPUs (AMD EPYC, Intel Xeon).", "melt and quench of the insulator on the channel with PET-MAD, 10 runs (244 atoms): 1,110 to 1,631 s each on 16 vCPUs (AMD EPYC, Intel Xeon).", "r²SCAN relaxation of the stack in our DFT code, 10 runs (244 atoms): 225 to 374 s each on 16 vCPUs (AMD EPYC, Intel Xeon)."]}